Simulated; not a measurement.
{"formula": "Ge7Si9", "space_group": "P1", "property": "electric field gradients and quadrupole couplings", "method": {"name": "r²SCAN", "program": "dft", "known_error": "In our tests on 74 crystals, 83 quadrupole couplings of various elements lay typically 10% from the measured ones, and within 25% four times in five, though small ones can be far off."}, "notes": ["The gradients are for atoms at rest. Vzz is the tensor's principal value of largest size. A coupling is the size of eQVzz/h, for the isotope's tabulated quadrupole moment Q (Stone, IAEA, INDC(NDS)-0833, 2021). A site's number counts its element's sites in the structure's order."], "caution": "Some of these results are doubtful; see the notes after them.", "structure": {"cell": {"a": 7.83, "b": 9.585, "c": 9.587, "alpha": 109.47, "beta": 90, "gamma": 90.01}, "sites": [["Ge", "1a", 0, 0, 0], ["Ge", "1a", 0, 0.4953, 0.4963], ["Ge", "1a", 0.2442, 0.8694, 0.6216], ["Ge", "1a", 0.2469, 0.622, 0.8729], ["Ge", "1a", 0.2491, 0.123, 0.6189], ["Ge", "1a", 0.4948, 0.2485, 0.9973], ["Ge", "1a", 0.4947, 0.739, 0.4906], ["Ge", "1a", 0.7432, 0.1229, 0.6226], ["Ge", "1a", 0.7436, 0.37, 0.3686], ["Ge", "1a", 0.7436, 0.8731, 0.8743], ["Ge", "1a", 0.7452, 0.1146, 0.3655], ["Ge", "1a", 0.7452, 0.618, 0.8718], ["Ge", "1a", 0.7479, 0.8673, 0.6185], ["Ge", "1a", 0.9973, 0.2507, 0.7508], ["Si", "1a", 0.0002, 0.9923, 0.2475], ["Si", "1a", 0.2445, 0.3745, 0.1251], ["Si", "1a", 0.2456, 0.6203, 0.1237], ["Si", "1a", 0.2468, 0.1185, 0.3669], ["Si", "1a", 0.2484, 0.3664, 0.3689], ["Si", "1a", 0.2484, 0.8731, 0.8729], ["Si", "1a", 0.4918, 0.991, 0.2424], ["Si", "1a", 0.4925, 0.4902, 0.4957], ["Si", "1a", 0.4924, 0.9968, 0.9976], ["Si", "1a", 0.495, 0.2493, 0.7468], ["Si", "1a", 0.4951, 0.4937, 0.7437], ["Si", "1a", 0.495, 0.7433, 0.2414], ["Si", "1a", 0.7465, 0.6215, 0.1236], ["Si", "1a", 0.7477, 0.3743, 0.1206], ["Si", "1a", 0.9972, 0.2521, 0.0023], ["Si", "1a", 0.997, 0.4986, 0.7472], ["Si", "1a", 0.9974, 0.7444, 0.4921], ["Si", "1a", 0.9972, 0.7447, 0.2454]], "relaxed_in": "r²SCAN", "starting_structure": "a calculated one from the Open Quantum Materials Database"}, "values": {"sites": {"Ge1": {"Vzz_1e21_V_per_m2": 2.04, "asymmetry": 0.26, "Vzz_axis": "towards a neighbouring Ge", "isotope": "73Ge", "quadrupole_coupling_size_MHz": 9.68, "highest_NQR_line_MHz": 1.6}, "Ge2": {"Vzz_1e21_V_per_m2": 2.01, "asymmetry": 0.27, "Vzz_axis": "towards a neighbouring Ge", "isotope": "73Ge", "quadrupole_coupling_size_MHz": 9.54, "highest_NQR_line_MHz": 1.58}, "Ge3": {"Vzz_1e21_V_per_m2": -2.09, "asymmetry": 0.87, "Vzz_axis": "at 27° to its shortest bond (to Si)", "isotope": "73Ge", "quadrupole_coupling_size_MHz": 9.9, "highest_NQR_line_MHz": 1.54}, "Ge4": {"Vzz_1e21_V_per_m2": -0.66, "asymmetry": 0.16, "Vzz_axis": "towards a neighbouring Si", "isotope": "73Ge", "quadrupole_coupling_size_MHz": 3.12, "highest_NQR_line_MHz": 0.52}, "Ge5": {"Vzz_1e21_V_per_m2": -2.33, "asymmetry": 0.84, "Vzz_axis": "at 22° to its shortest bond (to Si)", "isotope": "73Ge", "quadrupole_coupling_size_MHz": 11.0, "highest_NQR_line_MHz": 1.73}, "Ge6": {"Vzz_1e21_V_per_m2": -0.37, "asymmetry": 0.17, "Vzz_axis": "towards a neighbouring Si", "isotope": "73Ge", "quadrupole_coupling_size_MHz": 1.74, "highest_NQR_line_MHz": 0.29}, "Ge7": {"Vzz_1e21_V_per_m2": -1.62, "asymmetry": 0.92, "Vzz_axis": "at 33° to its shortest bond (to Si)", "isotope": "73Ge", "quadrupole_coupling_size_MHz": 7.67, "highest_NQR_line_MHz": 1.18}, "Ge8": {"Vzz_1e21_V_per_m2": -2.36, "asymmetry": 0.05, "Vzz_axis": "towards a neighbouring Si", "isotope": "73Ge", "quadrupole_coupling_size_MHz": 11.2, "highest_NQR_line_MHz": 1.87}, "Ge9": {"Vzz_1e21_V_per_m2": -2.2, "asymmetry": 0.99, "isotope": "73Ge", "quadrupole_coupling_size_MHz": 10.4, "highest_NQR_line_MHz": 1.59}, "Ge10": {"Vzz_1e21_V_per_m2": -2.02, "asymmetry": 0.28, "Vzz_axis": "towards a neighbouring Si", "isotope": "73Ge", "quadrupole_coupling_size_MHz": 9.56, "highest_NQR_line_MHz": 1.58}, "Ge11": {"Vzz_1e21_V_per_m2": -1.65, "asymmetry": 0.9, "Vzz_axis": "at 25° to its shortest bond (to Si)", "isotope": "73Ge", "quadrupole_coupling_size_MHz": 7.83, "highest_NQR_line_MHz": 1.21}, "Ge12": {"Vzz_1e21_V_per_m2": 1.74, "asymmetry": 0.49, "Vzz_axis": "towards a neighbouring Ge", "isotope": "73Ge", "quadrupole_coupling_size_MHz": 8.27, "highest_NQR_line_MHz": 1.35}, "Ge13": {"Vzz_1e21_V_per_m2": -2.06, "asymmetry": 0.05, "Vzz_axis": "towards a neighbouring Si", "isotope": "73Ge", "quadrupole_coupling_size_MHz": 9.77, "highest_NQR_line_MHz": 1.63}, "Ge14": {"Vzz_1e21_V_per_m2": -2.12, "asymmetry": 0.85, "Vzz_axis": "at 20° to its shortest bond (to Si)", "isotope": "73Ge", "quadrupole_coupling_size_MHz": 10.0, "highest_NQR_line_MHz": 1.57}, "Si1": {"Vzz_1e21_V_per_m2": 0.73, "asymmetry": 0.99}, "Si2": {"Vzz_1e21_V_per_m2": 0.9, "asymmetry": 0.14}, "Si3": {"Vzz_1e21_V_per_m2": 0.83, "asymmetry": 0.3}, "Si4": {"Vzz_1e21_V_per_m2": 0.71, "asymmetry": 0.27}, "Si5": {"Vzz_1e21_V_per_m2": 0.82, "asymmetry": 0.19}, "Si6": {"Vzz_1e21_V_per_m2": -0.92, "asymmetry": 0.19}, "Si7": {"Vzz_1e21_V_per_m2": 0.79, "asymmetry": 0.11}, "Si8": {"Vzz_1e21_V_per_m2": 0.73, "asymmetry": 0.99}, "Si9": {"Vzz_1e21_V_per_m2": 0.88, "asymmetry": 0.93}, "Si10": {"Vzz_1e21_V_per_m2": -0.78, "asymmetry": 0.43}, "Si11": {"Vzz_1e21_V_per_m2": 0.88, "asymmetry": 0.99}, "Si12": {"Vzz_1e21_V_per_m2": 0.69, "asymmetry": 0.31}, "Si13": {"Vzz_1e21_V_per_m2": 0.66, "asymmetry": 0.67}, "Si14": {"Vzz_1e21_V_per_m2": 0.84, "asymmetry": 0.83}, "Si15": {"Vzz_1e21_V_per_m2": -0.86, "asymmetry": 0.9}, "Si16": {"Vzz_1e21_V_per_m2": 0.121, "asymmetry": 0.26}, "Si17": {"Vzz_1e21_V_per_m2": -0.64, "asymmetry": 0.32}, "Si18": {"Vzz_1e21_V_per_m2": 0.24, "asymmetry": 0.64}}}, "ground_state": {"method": "r²SCAN", "program": "dft", "energy_above_hull_meV_per_atom": 9, "magnetic_order": "none"}, "notes_on_the_results": {"notes": ["By Löwdin's projections, Ge5's p orbital along the axis of Vzz holds 0.93 electrons, and the two across it 0.91 each on average; Ge8's p orbital along the axis of Vzz holds 0.92 electrons, and the two across it 0.90 each on average; Ge9's p orbital along the axis of Vzz holds 0.93 electrons, and the two across it 0.91 each on average. These counts move charge from anions to cations, so they compare only between sites with like neighbours, and to about 0.03 electron. In our tests an imbalance of under 0.2 electron followed the gradient poorly.", "Where the asymmetry is near 1, Vzz's sign and axis say little.", "The remaining notes are on the crystal's structure and ground state.", "At its size, the gap in r²SCAN is typically 20 to 40% too narrow, by our tests, and can be under half the real one."]}, "run_times": {"this_property": ["r²SCAN single point with electric field gradients (32 atoms, 60 k-points): 37 s on 16 vCPUs (AMD EPYC).", "r²SCAN single point (32 atoms, 60 k-points): 52 s on 16 vCPUs (AMD EPYC).", "Together these used 24 vCPU-minutes."]}}